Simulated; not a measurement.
{"formula": "ZrSe2", "space_group": "P-3m1", "property": "relaxed structure and ground state", "method": {"name": "LDA", "program": "dft", "in_general": "The crystal is relaxed with density functional theory in a plane-wave PAW code, using LDA, the local density approximation, with spin. DFT starts from a learned potential's guess (PET-MAD or PET-OMat) where that lies near the starting structure, and from the starting structure too where the guess goes far. A few collinear magnetic orders are tried wherever a moment survives, and the relaxation keeps the starting symmetry unless such an order lowers it. All this is at 0 K, for perfectly ordered crystals, without zero-point energy, spin–orbit coupling, a Hubbard U or long-range dispersion forces.", "caveats": ["Its PAW files were made for PBE, and in tests two programs' LDA formation energies typically differed by 0.01 eV per atom, and by 0.02 in oxides."]}, "structure": {"cell": {"a": 3.694, "c": 5.954}, "sites": [["Zr", "1a", 0, 0, 0], ["Se", "2d", "1/3", "2/3", 0.2659]], "relaxed_in": "LDA", "starting_structure": "a calculated one from the Materials Project", "before_relaxation": {"space_group": "P-3m1", "cell": {"a": 3.811, "c": 6.4}, "sites": [["Zr", "1a", 0, 0, 0], ["Se", "2d", "1/3", "2/3", 0.2441]]}}, "values": {"volume_Å3_per_atom": 23.45, "density_g_per_cm3": 5.88, "formation_energy_eV_per_atom": -1.347, "band_gap_eV": 0.0, "magnetic_order": "none"}, "notes_on_the_results": {"notes": ["Relaxed ZrSe₂: space group P-3m1, 3 atoms in the primitive cell, 23.45 Å³ per atom, 5.88 g/cm³", "Neighbours: Zr has 6 Se at 2.66 Å [ZrSe₆ octahedron]. Se has 3 Zr at 2.66 Å. The shortest Zr–Zr distance is 3.69 Å.", "The strongest bonds, judged by their lengths, form layers, and the shortest contact between those is Se–Se at 3.51 Å.", "Formation energy: −1.347 eV per atom, from ω-Zr (space group P6/mmm; LDA puts this form 15 meV per atom lower than hcp Zr) and trigonal Se (space group P3_121).", "Magnetism: no moments. No lower state came from starting with parallel spins.", "Band gap (LDA): none, as the valence and conduction bands overlap, by at least 0.14 eV. The density of states at the Fermi level, averaged over about 0.1 eV, is 0.08 per eV per atom."]}, "run_times": {"this_calculation": ["LDA single point, 4 runs (3 atoms): from 1 s (450 k-points, light settings) to 3 s (450 k-points, spin-polarised, light settings) on 4 vCPUs (AMD EPYC), summing to 8 s.", "LDA relaxation, 2 runs (3 atoms): 7 s (288 k-points, 8 steps) and 18 s (700 k-points, 5 steps) on 4 vCPUs.", "LDA relaxation (3 atoms, 3,564 k-points, 5 steps): 13 s on 16 vCPUs (Intel Xeon).", "LDA single point with band energies, 4 runs (3 atoms, 756 k-points): from 2 s (bands at 21 k-points) to 9 s (bands at 1,120 k-points) on 4 vCPUs, summing to 22 s.", "Together these used 7.1 vCPU-minutes."]}}